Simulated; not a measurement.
{"formula": "CaAgBi", "space_group": "P6_3mc", "property": "point defect", "of": {"defect": "interstitial Ag"}, "method": {"name": "HSE06 supercell at one k-point, with the atoms held where r²SCAN+rVV10 left them after a search in PBEsol, and corrected for its size", "program": "VASP 6.6.1, with our DFT code for the band gap and the permittivities, and pydefect 0.10.1 for the correction", "known_error": "This sort of defect wasn't checked systematically, but donors' levels deeper than 0.1 eV were 0.3 eV from measured ones on average, and anion vacancies' 0.5 eV; those tests had no host whose gap r²SCAN closes."}, "notes": ["Charges from +3 to −1 were calculated, in a supercell of 48 atoms whose images lie 9.7 Å apart. There, at one mean-value k-point, away from Γ, VASP relaxed nine defect structures with PBEsol, and then, with r²SCAN+rVV10, the best at each charge that the defect held. A relaxation stops, often at its first step in the second functional, once it is predicted to gain under 4 meV more in the first or 8 meV in the second, and that gain is counted. One that runs out of steps may have up to 50 meV left. The size correction (after Kumagai and Oba) uses a static permittivity of 27 to 34 by axis, from our DFT code's perturbation theory with r²SCAN. That functional gives this crystal a direct gap of only 0.12 eV, so the permittivity is a rough one, from a coarse k-mesh that avoids the points of high symmetry.", "Where Ag has a partly filled d or f shell, its levels are less sure, since its structures and spins come from semilocal functionals, and a hybrid too can misplace such a shell.", "A shallow level's depth isn't the hybrid's own, since the model takes its mass and permittivity from the study in r²SCAN."], "caution": "Some of these results are doubtful; see the notes after them.", "structure": {"cell": {"a": 4.826, "c": 7.761}, "sites": [["Ca", "2a", 0, 0, 0], ["Ag", "2b", "1/3", "2/3", 0.1828], ["Bi", "2b", "1/3", "2/3", 0.7842]], "relaxed_in": "r²SCAN+rVV10", "starting_structure": "a calculated one from the Materials Project"}, "values": {"host_band_gap_eV": 0.13, "stable_charges": [1, 0], "transition_levels": [{"charges": "+1/0", "above_valence_band_eV": 0.13, "below_conduction_band_eV": 0.0, "kind": "shallow donor"}]}, "ground_state": {"method": "r²SCAN+rVV10", "program": "our DFT code", "energy_above_hull_meV_per_atom": 0, "magnetic_order": "none"}, "notes_on_the_results": {"notes": ["VASP then ran HSE06 on two of the defect's structures and on the perfect cell, with the atoms held. Those are the states that were stable in r²SCAN or might become so, with any other spin that lay lowest in PBEsol but that neither of the two could hold, and the hybrid hasn't tested any other charge. The valence-band top is the perfect cell's highest level, moved by r²SCAN's step from its k-point to the true top, and the gap of 0.1 eV is HSE06's by our DFT code. Spin–orbit coupling is left out, and may narrow that gap by up to about 1 eV.", "As the Fermi level rises through the gap, the defect's charge goes from +1 to 0. (+1/0) is shallow: no deeper state of its electron was found, and a hydrogen-like model with a calculated band mass of 0.13 free-electron masses binds it by under 0.01 eV. No negative state was found to be stable in the gap.", "Counting from the valence-band top, the study from r²SCAN+rVV10's energies, in the same gap, has (+1/0) shallow, under 0.01 eV from the conduction-band bottom by a hydrogen-like model.", "At a charge of +1, it has 4 Ag at 2.66 to 3.13 Å, 4 Bi at 2.76 to 3.13 Å and 3 Ca at 3.08 to 3.12 Å.", "Only its likeliest places were calculated, so a lower one may have been missed. With so narrow a gap in r²SCAN the bands are far from parabolic, so the band mass is rough, and so is a shallow level's depth. Only the nearest neighbours are listed, so longer bonds may be left out.", "The remaining notes are on the crystal's structure and ground state.", "In r²SCAN+rVV10, a gap as narrow as this crystal's is often half the real one, or less.", "Spin–orbit coupling takes the ground state's density of states at the Fermi level from 0.00 to 0.04 per eV per atom."]}, "run_times": {"this_property": ["Our DFT code, r²SCAN single point, 2 runs (6 atoms): 6 s (75 k-points) and 9 s (320 k-points) on 4 vCPUs (AMD EPYC).", "Our DFT code, r²SCAN single point with band energies, 6 runs (6 atoms): from 9 s (196 k-points, bands at 3 k-points) to 20 s (196 k-points, bands at 88 k-points) on 4 vCPUs (AMD EPYC), summing to 73 s.", "Our DFT code, HSE06 single point with band energies, 4 runs (6 atoms, 144 k-points): from 43 s (bands at 2 k-points) to 2.6 min (bands at 13 k-points) on 16 vCPUs (AMD EPYC), summing to 8.4 min.", "Our DFT code, r²SCAN DFPT permittivity and Born charges with their ground state (6 atoms, 75 k-points): 3.6 min on 4 vCPUs (AMD EPYC).", "Our DFT code, r²SCAN DFPT Γ-point phonons with their ground state (6 atoms, 75 k-points): 12 min on 4 vCPUs (AMD EPYC).", "pydefect, finite-size charge corrections, 11 runs: 2 to 5 s each on 4 vCPUs, summing to 35 s.", "Its runs, timed or not, include those on the perfect crystal, and the semilocal search for the defect's structures."]}}